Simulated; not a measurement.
{"formula": "K2Mo2O5(SeO3)2", "space_group": "Pnma", "property": "band gap", "method": {"name": "HSE06, without phonons or spin–orbit coupling, but for the values that name the coupling", "program": "dft"}, "notes": ["HSE06's band edges were sought on its k-mesh, at points where the ground state's bands lie at or near their edges, and where its own levels pointed to a narrower gap. So a place that symmetry doesn't fix is usually taken from those bands, and is only rough.", "Coordinates of k are in the reciprocal axes of the conventional cell."], "values": {"band_gap_eV": 4.06, "gap_type": "direct", "valence_top_at": "near k = (0.05, 0.23, 0.06)", "conduction_bottom_at": "near k = (0.05, 0.23, 0.06)", "least_direct_gap_eV": 4.06, "band_gap_with_spin_orbit_eV": 4.04}, "structure": {"cell": {"a": 10.296, "b": 14.74, "c": 6.737}, "sites": [["K", "4a", 0, 0, 0], ["K", "4c", 0.028, 0.25, 0.0283], ["Mo", "8d", 0.1658, 0.1264, 0.4804], ["Se", "8d", 0.1607, 0.6145, 0.5094], ["O", "4c", 0.1228, 0.25, 0.4276], ["O", "8d", 0.0333, 0.6048, 0.6654], ["O", "8d", 0.0888, 0.1157, 0.7062], ["O", "8d", 0.1756, 0.6433, 0.0455], ["O", "8d", 0.1833, 0.5053, 0.4195], ["O", "8d", 0.2084, 0.127, 0.1595]], "relaxed_in": "r²SCAN", "starting_structure": "a calculated one from the Materials Project"}, "ground_state": {"method": "r²SCAN", "program": "dft", "energy_above_hull_meV_per_atom": 0, "band_gap_eV": 3.07, "magnetic_order": "none"}, "notes_on_the_results": {"notes": ["The valence bands are as high at Γ, to within 0.01 eV.", "The gap with spin–orbit coupling is HSE06's, less the 0.02 eV that the coupling takes from the gap in r²SCAN on this structure."], "on_the_method": {"known_error": "In our tests on 35 oxides of early transition metals to which it gave over 4 eV, HSE06's gap was always wider than the measured one, mostly an edge of absorption, by 1.0 eV on average."}}, "run_times": {"this_property": ["HSE06 single point with band energies (68 atoms, 6 k-points, bands at 7 k-points): 1.8 min on 32 vCPUs (Intel Xeon).", "r²SCAN+SOC single point with band energies (68 atoms, 12 k-points, with a search for the band edges over many further k-points): 57 s on 16 vCPUs (AMD EPYC).", "Together these used 73 vCPU-minutes.", "Of these, the runs added for a study of the band edges with spin–orbit coupling (methods run: r²SCAN+SOC) used 15 vCPU-minutes.", "A calculation may also rest on runs that weren't added for it."]}}